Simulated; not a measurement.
{"formula": "SrNb2O6", "space_group": "P2_1/c", "property": "phonon spectrum", "method": {"name": "harmonic phonons by finite displacements in r²SCAN", "program": "The DFT code for the forces and phonopy 4.13 for the interpolation, with our own scripts for the force constants and sums", "known_error": "In our tests of r²SCAN on insulators without moments, the highest optical frequency at Γ, without any longitudinal shift, was typically 1.3% from the measured one (91 crystals) and the entropy at 298 K 1.2% (62), with nine in ten within about 6 and 4%, but one soft polar mode was 30% too low."}, "notes": ["The force constants are from frozen waves at 8 distinct wavevectors, on a superlattice that is at least 11 Å across.", "The LO–TO splitting is from Born charges and ε∞ found by perturbation theory with r²SCAN.", "The sums over the modes are given whether or not the crystal survives to each temperature, and leave out anharmonicity and thermal expansion.", "An instability between the calculated wavevectors could be missed, as could a weak one to a uniform strain.", "The Debye temperature is that of a Debye spectrum with the same mean frequency, and can lie far from the usual one, which rests on the sound waves.", "The dispersion's lines are in the reciprocal axes of the conventional cell, and run from Γ up to the wave that doubles the primitive cell. A point with * is interpolated, which is least sure for the lowest branches, and can make a real mode imaginary. At ζ = 0 the longitudinal modes have their shift for that direction. Only the lowest and the highest modes are listed, and … stands for the rest.", "Wavevectors q are in the reciprocal axes of the conventional cell.", "The remaining notes are on the crystal's structure and ground state.", "In a wide-gap oxide of Ti, V, Nb, Ta, Mo or W, the gap in r²SCAN is typically 0 to 15% below the measured edge of absorption, by our tests."], "values": {"has_imaginary_modes": false, "highest_frequency_cm-1": 889, "optical_frequencies_at_gamma_cm-1": [81, 90, 92, 93, 100, 100, 101, 103, 117, 123, 127, 132, 139, 141, 141, 150, 150, 163, 170, 170, 174, 182, 187, 190, 191, 197, 204, 206, 206, 209, 214, 215, 217, 227, 228, 230, 230, 247, 259, 263, 268, 269, 272, 279, 285, 294, 301, 303, 318, 320, 322, 325, 327, 336, 339, 341, 344, 352, 354, 354, 361, 378, 381, 384, 385, 387, 391, 409, 411, 414, 421, 424, 432, 434, 444, 446, 455, 461, 462, 463, 465, 507, 523, 552, 555, 559, 572, 585, 615, 617, 623, 633, 634, 635, 647, 676, 680, 685, 745, 821, 852, 860, 864, 875, 889], "frequencies_at_zone_boundary_cm-1": {"q = (0, 0, 1/2)": [50, 50, 55, 55, 85, 85, 98, 98, 107, 107, 120, 120, 131, 131, 138, 138, 143, 143, 145, 145, 154, 154, 175, 175, 190, 190, 192, 192, 200, 200, 206, 206, 215, 215, 222, 222, 231, 231, 244, 244, 249, 249, 267, 267, 274, 274, 290, 290, 298, 298, 315, 315, 320, 320, 331, 331, 336, 336, 349, 349, 355, 355, 367, 367, 372, 372, 386, 386, 391, 391, 409, 409, 424, 424, 428, 428, 443, 443, 454, 454, 462, 462, 473, 473, 548, 548, 554, 554, 567, 567, 609, 609, 628, 628, 636, 636, 665, 665, 682, 682, 744, 744, 856, 856, 861, 861, 884, 884], "q = (1/2, 0, 0)": [62, 62, 79, 80, 86, 88, 107, 110, 116, 118, 123, 125, 128, 129, 132, 135, 152, 153, 166, 169, 174, 174, 181, 185, 186, 187, 188, 191, 195, 197, 204, 208, 209, 210, 219, 226, 227, 230, 241, 248, 253, 256, 257, 258, 263, 266, 273, 277, 279, 281, 301, 301, 302, 318, 323, 337, 337, 338, 346, 350, 364, 365, 369, 372, 384, 384, 387, 389, 398, 399, 400, 406, 416, 423, 425, 426, 429, 445, 445, 454, 457, 459, 462, 470, 509, 520, 576, 580, 603, 613, 616, 622, 627, 630, 631, 635, 664, 666, 666, 673, 813, 818, 846, 848, 860, 861, 872, 879], "q = (0, 1/2, 1/2)": [79, 79, 81, 81, 92, 92, 100, 100, 111, 111, 116, 116, 123, 123, 128, 128, 138, 138, 153, 153, 159, 159, 167, 167, 171, 171, 201, 201, 202, 202, 209, 209, 220, 220, 226, 226, 227, 227, 243, 243, 250, 250, 258, 258, 261, 261, 283, 283, 295, 295, 297, 297, 312, 312, 322, 322, 330, 330, 343, 343, 346, 346, 362, 362, 369, 369, 382, 382, 392, 392, 415, 415, 418, 418, 445, 445, 454, 454, 457, 457, 478, 478, 487, 487, 537, 537, 560, 560, 561, 561, 597, 597, 621, 621, 630, 630, 634, 634, 664, 664, 795, 795, 815, 815, 866, 866, 874, 874], "q = (0, 1/2, 0)": [80, 80, 87, 87, 96, 96, 99, 99, 108, 108, 109, 109, 121, 121, 124, 124, 133, 133, 145, 145, 155, 155, 166, 166, 183, 183, 191, 191, 206, 206, 208, 208, 221, 221, 223, 223, 229, 229, 234, 234, 249, 249, 259, 259, 276, 276, 277, 277, 292, 292, 307, 307, 317, 317, 326, 326, 332, 332, 340, 340, 344, 344, 360, 360, 370, 370, 376, 376, 395, 395, 408, 408, 422, 422, 435, 435, 454, 454, 461, 461, 477, 477, 504, 504, 541, 541, 560, 560, 567, 567, 590, 590, 622, 622, 625, 625, 635, 635, 667, 667, 796, 796, 814, 814, 866, 866, 874, 874], "q = (1/2, 0, 1/2)": [81, 81, 84, 84, 95, 95, 99, 99, 121, 121, 125, 125, 141, 141, 145, 145, 149, 149, 152, 152, 175, 175, 180, 180, 182, 182, 188, 188, 195, 195, 207, 207, 214, 214, 227, 227, 232, 232, 237, 237, 248, 248, 260, 260, 265, 265, 275, 275, 279, 279, 301, 301, 314, 314, 327, 327, 340, 340, 347, 347, 358, 358, 378, 378, 382, 382, 390, 390, 396, 396, 405, 405, 419, 419, 427, 427, 438, 438, 450, 450, 453, 453, 471, 471, 552, 552, 558, 558, 606, 606, 618, 618, 625, 625, 638, 638, 660, 660, 672, 672, 822, 822, 831, 831, 869, 869, 875, 875], "q = (1/2, 1/2, 1/2)": [85, 85, 88, 88, 100, 100, 104, 104, 114, 114, 120, 120, 141, 141, 141, 141, 154, 154, 157, 157, 177, 177, 184, 184, 185, 185, 188, 188, 198, 198, 203, 203, 217, 217, 218, 218, 226, 226, 237, 237, 248, 248, 248, 248, 266, 266, 274, 274, 278, 278, 295, 295, 313, 313, 318, 318, 336, 336, 354, 354, 354, 354, 361, 361, 383, 383, 384, 384, 393, 393, 404, 404, 417, 417, 425, 425, 455, 455, 460, 460, 472, 472, 484, 484, 552, 552, 554, 554, 610, 610, 617, 617, 629, 629, 631, 631, 639, 639, 662, 662, 839, 839, 842, 842, 844, 844, 851, 851], "q = (1/2, 1/2, 0)": [89, 89, 92, 92, 99, 99, 105, 105, 105, 105, 111, 111, 129, 129, 131, 131, 152, 152, 164, 164, 180, 180, 183, 183, 191, 191, 193, 193, 196, 196, 206, 206, 212, 212, 217, 217, 231, 231, 240, 240, 247, 247, 249, 249, 264, 264, 277, 277, 288, 288, 296, 296, 306, 306, 316, 316, 332, 332, 346, 346, 356, 356, 364, 364, 383, 383, 387, 387, 398, 398, 402, 402, 413, 413, 420, 420, 452, 452, 461, 461, 471, 471, 497, 497, 554, 554, 558, 558, 608, 608, 616, 616, 624, 624, 627, 627, 641, 641, 664, 664, 838, 838, 841, 841, 845, 845, 852, 852]}, "dispersion_cm-1": {"(ζ, 0, 0)": {"ζ = 0": [0, 0, 0, 81, 90, 92, 93, 100, 100, 101, 103, 117, 125, 127, 132, 139, 141, "…", 852, 860, 864, 876, 889], "ζ = 1/4*": [36, 41, 68, 79, 86, 88, 101, 105, 105, 111, 113, 121, 126, 132, 137, 145, "…", 850, 862, 863, 871, 887], "ζ = 1/2": [62, 62, 79, 80, 86, 88, 107, 110, 116, 118, 123, 125, 128, 129, 132, "…", 848, 860, 861, 872, 879]}, "(0, ζ, 0)": {"ζ = 0": [0, 0, 0, 81, 90, 92, 93, 100, 100, 101, 103, 117, 123, 127, 132, 139, 141, "…", 855, 860, 864, 875, 889], "ζ = 1/4*": [49, 56, 75, 85, 86, 90, 92, 97, 97, 109, 111, 119, 124, 124, 131, "…", 843, 858, 866, 873, 884], "ζ = 1/2": [80, 80, 87, 87, 96, 96, 99, 99, 108, 108, 109, 109, 121, 121, 124, 124, 133, 133, 145, 145, 155, 155, 166, 166, 183, 183, 191, 191, 206, 206, "…", 667, 667, 796, 796, 814, 814, 866, 866, 874, 874]}, "(0, 0, ζ)": {"ζ = 0": [0, 0, 0, 81, 90, 92, 93, 100, 101, 103, 112, 117, 127, 130, 132, 139, 141, "…", 860, 861, 864, 876, 889], "ζ = 1/4*": [26, 28, 46, 70, 83, 93, 96, 102, 102, 103, 109, 126, 129, 131, 136, "…", 860, 860, 861, 879, 887], "ζ = 1/2": [50, 50, 55, 55, 85, 85, 98, 98, 107, 107, 120, 120, 131, 131, 138, 138, 143, 143, 145, 145, 154, 154, 175, 175, 190, 190, 192, 192, 200, 200, "…", 682, 682, 744, 744, 856, 856, 861, 861, 884, 884]}}, "density_of_states": {"bin_width_cm-1": 50, "percent_of_modes": [0, 6, 11, 10, 11, 9, 9, 9, 7, 6, 2, 4, 7, 3, 0, 1, 3, 4]}, "mean_frequency_cm-1": 358, "mean_frequency_by_element_cm-1": {"Sr": 136, "Nb": 253, "O": 431}, "debye_temperature_of_the_mean_frequency_K": 688, "widest_gap_cm-1": 42, "branch_groups": [{"branches": 100, "range_cm-1": [0, 685], "kinetic_energy_percent": {"O": 65, "Nb": 24, "Sr": 12}}, {"branches": 8, "range_cm-1": [727, 889], "kinetic_energy_percent": {"O": 94}}], "zero_point_energy_meV_per_atom": 66.7, "vibrational_free_energy_meV_per_atom": {"50 K": 67, "100 K": 65, "200 K": 56, "298 K": 40, "600 K": -47, "1000 K": -216}, "vibrational_entropy_J_per_K_mol_atoms": {"50 K": 1.1, "100 K": 4.6, "200 K": 12.6, "298 K": 19.5, "600 K": 34.4, "1000 K": 46.6}, "isochoric_heat_capacity_J_per_K_mol_atoms": {"50 K": 2.7, "100 K": 7.9, "200 K": 15.3, "298 K": 19.1, "600 K": 23.1, "1000 K": 24.2}, "isochoric_specific_heat_at_298_K_J_per_g_K": 0.465, "mean_on_site_force_constant_N_per_m": {"Sr": 112, "Nb": 501, "O": 213}, "rms_displacement_along_one_axis_at_298_K_Å": {"Sr": 0.082, "Nb": 0.062, "O": 0.082}, "rms_displacement_along_one_axis_at_0_K_Å": {"Sr": 0.04, "Nb": 0.032, "O": 0.056}, "rms_displacement_by_axis_at_298_K_Å": {"Sr": {"a": 0.072, "b": 0.074, "c": 0.098}, "Nb": {"a": 0.062, "b": 0.063, "c": 0.061}, "O": {"a": 0.08, "b": 0.082, "c": 0.082}}}, "measured": ["Measured: heat capacity 170.2 J/(mol K) (298.15 K).", "Measured: standard entropy 173.9 J/(mol K), or 19.32 J/(K·mol of atoms) (298.15 K, low-temperature heat capacity)."], "structure": {"cell": {"a": 7.717, "b": 5.601, "c": 11.046, "beta": 90.32}, "sites": [["Sr", "4e", 0.2499, 0.0352, 0.0391], ["Nb", "4e", 0.0122, 0.5258, 0.144], ["Nb", "4e", 0.4765, 0.0336, 0.3573], ["O", "4e", 0.0336, 0.7187, 0.9743], ["O", "4e", 0.0483, 0.6373, 0.712], ["O", "4e", 0.2486, 0.1408, 0.3711], ["O", "4e", 0.2508, 0.0328, 0.6462], ["O", "4e", 0.4491, 0.6421, 0.7129], ["O", "4e", 0.4668, 0.7195, 0.9743]], "relaxed_in": "r²SCAN", "starting_structure": "a measured one from the Crystallography Open Database"}, "ground_state": {"method": "r²SCAN", "program": "dft", "energy_above_hull_meV_per_atom": 0, "magnetic_order": "none"}, "notes_on_the_results": {"notes": ["The optical frequencies at Γ are without the shift of the longitudinal modes, which takes none above the highest.", "The zone's boundary is listed only where a wave doubles the cell. The softest mode there has 53% of its kinetic energy on Nb, 25% on Sr and 21% on O, and moves the atoms mostly along a."]}, "run_times": {"this_property": ["r²SCAN single point, 247 runs: from 15 s (36 atoms, 32 k-points) to 73 s (72 atoms, 16 k-points) on 16 vCPUs, summing to 2.3 h.", "r²SCAN DFPT permittivity and Born charges with their ground state (36 atoms, 24 k-points, further k-points of its own for the field's response): 39 s on 16 vCPUs (AMD EPYC).", "phonopy, phonon spectrum and thermal properties from given force constants (36 atoms): 10 s on 4 vCPUs (AMD EPYC).", "phonopy, phonon density of states from given force constants (36 atoms): 4 s on 4 vCPUs (AMD EPYC).", "phonopy, phonon dispersion from given force constants (36 atoms): 2 s on 4 vCPUs (AMD EPYC).", "Together these used 36 vCPU-hours."]}}